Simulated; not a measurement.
{"material": "amorphous Y₀.₆Al₀.₄O₁.₅ on Si", "family": "amorphous insulators on silicon, germanium and other cubic channels", "design": {"channel": "Si", "host": "Y", "guest": "Al", "share": 0.4, "nitrogen": 0}, "what": "one periodic stack of amorphous Y₀.₆Al₀.₄O₁.₅ and Si(001), with two interfaces", "formula": "Al19Y29O88Si88", "method": "A stack is periodic, with two abrupt interfaces on Si(001), and has no native oxide, interlayer, hydrogen or fixed charge. The insulator has just enough extra anions to take the electrons of the faces' cut bonds. The insulator was melted and quenched between the faces by the learned potential PET-MAD, with every mass set to 25 u, under restraints that keep the channel whole, its back bonds free of anions, the anions apart and the film unpolarised. Then r²SCAN relaxed it for up to about eight steps at one k-point, with the channel's inner planes held, and lined up the two sides by the potentials at their atoms. The insulator's edges are medians over 6 cells of the glass alone, which PET-MAD quenched and r²SCAN relaxed. They are from PBE0 with 1/ε∞ of exact exchange, in one snapshot of PET-MAD's zero-point and 300 K vibrations. The channel's edges are HSE06's at r²SCAN's lattice, with the valence edge raised as spin–orbit coupling raises r²SCAN's. The code is our DFT code, but for the channel's lattice and spin–orbit shift and the glass's ε∞, which are VASP's.", "check_against_measurements": {"summary": "This method failed its check, against internal photoemission from one group on 12 channels and photoemission from seven groups on silicon. Between channels, a change in the insulator's conduction edge over the channel's valence edge was 0.68 eV off (root mean square), where 0.5 was allowed and predicting no change gives 0.70. A change of insulator was 0.69 eV off for electrons, against 0.64, and 0.87 for holes, against 0.92. Without silica, both were about twice as far off as predicting no change. Against internal photoemission, the conduction edges of insulators other than silica lay 0.5 eV too low on silicon, on average, and 0.5 eV too high on germanium. Barriers for holes were 0.7 eV too high on average, and Al₂O₃'s and HfO₂'s on silicon 0.9 to 2.3 eV too high. Nine of the alloy channels weren't compared, SiGe among them. The channel's gap, which the barrier for electrons subtracts, is unchecked, as are the density, the permittivity and the bonds.", "properties": {}}, "caveats": ["The potential feels no long-range field, and it sets where the ions near the interface end up, and so the interface's dipole. Melting eight pairs again in r²SCAN moved their mean barriers by up to 0.7 eV, and the standard errors leave that out.", "A stack has a gap if r²SCAN gives it over 0.3 eV at its one k-point. The others are averaged in, and the mean is unsound if they are the majority.", "By our own rule, a cell is partly crystallised if its cations' strongest Bragg peak is over half a perfect crystal's. Glassy ones have 0.15 to 0.4 of it, and some lie between.", "The hybrid's gaps of these glasses can miss those of real films by about 2 eV either way. Silica's is 9.9 eV against a measured 8.9 (Afanas'ev and Stesmans, 2000)."], "against_photoemission": "This very pair wasn't compared. In the check's Y₂O₃ on Si, the insulator's conduction edge over the channel's valence edge is 0.13 eV below the median of 2 series of measurements (whose values span 0.4 eV), and the barrier for holes is 0.14 eV below the median of 2 series of measurements (whose values span 0.8 eV). This design may miss by another amount.", "this_stack": {"electron_barrier_ev": 1.902, "hole_barrier_ev": 3.185, "r2scan_gap_at_one_k_point_ev": 1.223}, "mean_of_all_stacks": {"electron_barrier_ev": 1.752, "hole_barrier_ev": 3.337, "percent_with_a_gap": 100.0}, "partly_crystallised": false, "strongest_bragg_peak_of_the_cations": 0.218, "mean_atom_of_the_channel_faces": {"bonds_to_insulator_anions": 2.0, "bonds_to_insulator_cations": 0.0, "bonds_along_the_face": 0.0, "share_with_under_four_bonds": 0.0}, "largest_force_left_ev_angstrom": 0.095, "quench_ps": 13.8, "structure_from_learned_potential": {"lattice_angstrom": [[10.88, 0.0, 0.0], [0.0, 10.88, 0.0], [0.0, 0.0, 31.96]], "sites_fractional": [["Si", 0.0332, 0.0256, 0.4281], ["Si", 0.2317, 0.2432, 0.419], ["Si", 0.957, 0.4724, 0.4275], ["Si", 0.2675, 0.7563, 0.4207], ["Si", 0.4584, 0.9805, 0.4204], ["Si", 0.7665, 0.2461, 0.4313], ["Si", 0.5286, 0.5209, 0.4239], ["Si", 0.7363, 0.733, 0.4226], ["Si", 0.1109, 0.3812, 0.3832], ["Si", 0.3668, 0.1269, 0.3775], ["Si", 0.119, 0.8696, 0.3835], ["Si", 0.3804, 0.618, 0.3807], ["Si", 0.6289, 0.3629, 0.3868], ["Si", 0.8811, 0.1226, 0.3855], ["Si", 0.6227, 0.8797, 0.3848], ["Si", 0.8668, 0.616, 0.3807], ["Si", 0.9974, 0.2485, 0.3402], ["Si", 0.2428, 0.9949, 0.3388], ["Si", 0.9953, 0.7455, 0.3406], ["Si", 0.2468, 0.4975, 0.3406], ["Si", 0.5016, 0.2512, 0.3404], ["Si", 0.752, 0.0006, 0.3422], ["Si", 0.5023, 0.7521, 0.3401], ["Si", 0.7428, 0.4911, 0.3399], ["Si", 0.125, 0.125, 0.2979], ["Si", 0.375, 0.375, 0.2979], ["Si", 0.125, 0.625, 0.2979], ["Si", 0.375, 0.875, 0.2979], ["Si", 0.625, 0.125, 0.2979], ["Si", 0.875, 0.375, 0.2979], ["Si", 0.625, 0.625, 0.2979], ["Si", 0.875, 0.875, 0.2979], ["Si", 0.0, 0.0, 0.2553], ["Si", 0.25, 0.25, 0.2553], ["Si", 0.0, 0.5, 0.2553], ["Si", 0.25, 0.75, 0.2553], ["Si", 0.5, 0.0, 0.2553], ["Si", 0.75, 0.25, 0.2553], ["Si", 0.5, 0.5, 0.2553], ["Si", 0.75, 0.75, 0.2553], ["Si", 0.125, 0.375, 0.2128], ["Si", 0.375, 0.125, 0.2128], ["Si", 0.125, 0.875, 0.2128], ["Si", 0.375, 0.625, 0.2128], ["Si", 0.625, 0.375, 0.2128], ["Si", 0.875, 0.125, 0.2128], ["Si", 0.625, 0.875, 0.2128], ["Si", 0.875, 0.625, 0.2128], ["Si", 0.0, 0.25, 0.1702], ["Si", 0.25, 0.0, 0.1702], ["Si", 0.0, 0.75, 0.1702], ["Si", 0.25, 0.5, 0.1702], ["Si", 0.5, 0.25, 0.1702], ["Si", 0.75, 0.0, 0.1702], ["Si", 0.5, 0.75, 0.1702], ["Si", 0.75, 0.5, 0.1702], ["Si", 0.125, 0.125, 0.1277], ["Si", 0.375, 0.375, 0.1277], ["Si", 0.125, 0.625, 0.1277], ["Si", 0.375, 0.875, 0.1277], ["Si", 0.625, 0.125, 0.1277], ["Si", 0.875, 0.375, 0.1277], ["Si", 0.625, 0.625, 0.1277], ["Si", 0.875, 0.875, 0.1277], ["Si", 0.9979, 0.0015, 0.0818], ["Si", 0.253, 0.2497, 0.0841], ["Si", 0.9994, 0.498, 0.087], ["Si", 0.249, 0.7534, 0.0817], ["Si", 0.4995, 0.0008, 0.0856], ["Si", 0.7514, 0.2548, 0.0826], ["Si", 0.4958, 0.5019, 0.0842], ["Si", 0.7508, 0.7502, 0.0827], ["Si", 0.1205, 0.375, 0.0446], ["Si", 0.3821, 0.1261, 0.0408], ["Si", 0.1192, 0.8774, 0.0357], ["Si", 0.3821, 0.6297, 0.0384], ["Si", 0.622, 0.3845, 0.0401], ["Si", 0.8803, 0.1339, 0.038], ["Si", 0.6197, 0.8803, 0.0409], ["Si", 0.8771, 0.6125, 0.0418], ["Si", 0.0051, 0.2659, 0.9935], ["Si", 0.2781, 0.9826, 0.9973], ["Si", 0.0184, 0.7117, 0.9972], ["Si", 0.2299, 0.5152, 0.0036], ["Si", 0.5347, 0.2285, 0.9974], ["Si", 0.734, 0.0196, 0.9996], ["Si", 0.4886, 0.7744, 0.9914], ["Si", 0.719, 0.5335, 0.9951], ["Y", 0.2666, 0.5728, 0.9083], ["Al", 0.4604, 0.4725, 0.8397], ["O", 0.8354, 0.0999, 0.6341], ["O", 0.1159, 0.1711, 0.5267], ["O", 0.2882, 0.3036, 0.4617], ["O", 0.9989, 0.9735, 0.4751], ["Al", 0.8267, 0.9726, 0.5999], ["Y", 0.5, 0.8644, 0.7255], ["O", 0.2161, 0.9402, 0.6631], ["O", 0.4993, 0.776, 0.9389], ["O", 0.9652, 0.0033, 0.7067], ["O", 0.7276, 0.5145, 0.5442], ["O", 0.955, 0.9655, 0.5644], ["O", 0.63, 0.6311, 0.4386], ["Y", 0.1652, 0.0168, 0.7224], ["O", 0.1318, 0.6176, 0.9795], ["Al", 0.0592, 0.02, 0.5275], ["Y", 0.2809, 0.2451, 0.9421], ["O", 0.7211, 0.4691, 0.9492], ["O", 0.4879, 0.071, 0.8698], ["O", 0.9333, 0.3623, 0.9649], ["Al", 0.6874, 0.2036, 0.7676], ["Y", 0.3456, 0.8204, 0.5419], ["O", 0.7456, 0.1769, 0.8603], ["O", 0.2869, 0.038, 0.9496], ["O", 0.3484, 0.2683, 0.7196], ["O", 0.7287, 0.381, 0.6281], ["O", 0.3618, 0.8598, 0.992], ["O", 0.5909, 0.2074, 0.7223], ["O", 0.077, 0.2158, 0.6641], ["O", 0.0941, 0.8943, 0.7724], ["O", 0.335, 0.7503, 0.753], ["O", 0.5527, 0.1539, 0.7963], ["O", 0.7297, 0.7464, 0.899], ["Al", 0.7771, 0.7773, 0.9515], ["O", 0.1633, 0.688, 0.8064], ["Al", 0.2449, 0.2988, 0.7604], ["O", 0.7168, 0.1639, 0.4692], ["O", 0.3835, 0.717, 0.6647], ["O", 0.1842, 0.992, 0.8566], ["Y", 0.6969, 0.7241, 0.6605], ["O", 0.5056, 0.1488, 0.6253], ["Y", 0.3062, 0.1292, 0.5022], ["O", 0.9991, 0.5447, 0.4695], ["Y", 0.6531, 0.0019, 0.832], ["O", 0.9258, 0.537, 0.7741], ["O", 0.4664, 0.0485, 0.4652], ["Y", 0.3706, 0.6998, 0.822], ["Al", 0.545, 0.9843, 0.6172], ["O", 0.8073, 0.7731, 0.4646], ["O", 0.8509, 0.2501, 0.6971], ["O", 0.1234, 0.19, 0.7596], ["O", 0.3369, 0.2221, 0.7978], ["O", 0.8259, 0.697, 0.7169], ["Y", 0.7003, 0.567, 0.7675], ["O", 0.648, 0.898, 0.7667], ["O", 0.2818, 0.2579, 0.5864], ["Al", 0.8283, 0.298, 0.8359], ["Al", 0.9635, 0.6086, 0.7251], ["Al", 0.1361, 0.2966, 0.5605], ["O", 0.5957, 0.907, 0.6632], ["O", 0.7761, 0.9341, 0.9603], ["Al", 0.6493, 0.4702, 0.5913], ["O", 0.8641, 0.3608, 0.4427], ["O", 0.4867, 0.2758, 0.9519], ["Y", 0.0817, 0.5102, 0.8252], ["Y", 0.3858, 0.5753, 0.7175], ["O", 0.5377, 0.8333, 0.5155], ["Y", 0.963, 0.337, 0.7506], ["Al", 0.3061, 0.8357, 0.6376], ["Y", 0.2809, 0.5101, 0.4915], ["O", 0.9884, 0.3014, 0.8232], ["O", 0.1705, 0.4354, 0.7644], ["Al", 0.4352, 0.2034, 0.8442], ["O", 0.7594, 0.342, 0.784], ["Y", 0.8547, 0.9128, 0.7577], ["O", 0.6806, 0.6787, 0.9826], ["Al", 0.1691, 0.7561, 0.7573], ["Y", 0.6773, 0.2144, 0.6613], ["Y", 0.2656, 0.2741, 0.6576], ["Y", 0.0746, 0.8298, 0.8446], ["Y", 0.9297, 0.3888, 0.6419], ["O", 0.1598, 0.4385, 0.5354], ["O", 0.4722, 0.1493, 0.539], ["O", 0.9455, 0.5704, 0.6094], ["O", 0.4773, 0.4968, 0.4707], ["Y", 0.0062, 0.7539, 0.4783], ["O", 0.6457, 0.1332, 0.98], ["O", 0.4132, 0.9059, 0.6003], ["O", 0.2327, 0.7425, 0.5978], ["O", 0.4885, 0.5899, 0.8777], ["Y", 0.0188, 0.7521, 0.6044], ["O", 0.485, 0.532, 0.788], ["Al", 0.5676, 0.7241, 0.8911], ["O", 0.8385, 0.8275, 0.6238], ["O", 0.365, 0.8657, 0.4308], ["Y", 0.9448, 0.5039, 0.5449], ["O", 0.5058, 0.8308, 0.8542], ["O", 0.5933, 0.6137, 0.6106], ["O", 0.2089, 0.9519, 0.5204], ["O", 0.3239, 0.4609, 0.6598], ["O", 0.8047, 0.4111, 0.8737], ["O", 0.5051, 0.3933, 0.5837], ["O", 0.6718, 0.9931, 0.58], ["O", 0.9558, 0.6579, 0.8621], ["Y", 0.1482, 0.1702, 0.834], ["O", 0.1487, 0.1226, 0.4365], ["Y", 0.9199, 0.5087, 0.9186], ["Al", 0.9409, 0.1283, 0.6753], ["O", 0.7007, 0.6637, 0.8212], ["Y", 0.5874, 0.638, 0.5137], ["O", 0.7982, 0.0933, 0.7777], ["O", 0.5215, 0.3364, 0.8577], ["O", 0.2565, 0.7582, 0.8801], ["O", 0.2164, 0.6979, 0.465], ["O", 0.8646, 0.8716, 0.8288], ["Y", 0.6614, 0.3037, 0.9086], ["Al", 0.449, 0.2426, 0.5828], ["Al", 0.8153, 0.7282, 0.8504], ["O", 0.0964, 0.6929, 0.7154], ["O", 0.2999, 0.5075, 0.8433], ["O", 0.1049, 0.1921, 0.9665], ["O", 0.1017, 0.4779, 0.8933], ["O", 0.3933, 0.6202, 0.5377], ["O", 0.5737, 0.6475, 0.7145], ["O", 0.993, 0.3317, 0.5807], ["O", 0.9796, 0.4706, 0.6982], ["Al", 0.4476, 0.163, 0.751], ["O", 0.006, 0.6997, 0.5392], ["O", 0.9318, 0.7218, 0.9539], ["Y", 0.6163, 0.0287, 0.5124], ["Y", 0.3559, 0.9366, 0.8946], ["Y", 0.3879, 0.579, 0.6102], ["O", 0.3809, 0.0226, 0.7363], ["O", 0.2874, 0.4455, 0.9625], ["O", 0.2915, 0.2307, 0.8759]]}, "structure_after_r2scan": {"lattice_angstrom": [[10.88, 0.0, 0.0], [0.0, 10.88, 0.0], [0.0, 0.0, 31.96]], "sites_fractional": [["Si", 0.0377, 0.0249, 0.4292], ["Si", 0.2326, 0.2434, 0.4203], ["Si", 0.9596, 0.4715, 0.4283], ["Si", 0.2709, 0.7582, 0.4226], ["Si", 0.461, 0.979, 0.4221], ["Si", 0.7702, 0.2476, 0.4323], ["Si", 0.5289, 0.5198, 0.4248], ["Si", 0.7371, 0.7321, 0.4237], ["Si", 0.1121, 0.3803, 0.3838], ["Si", 0.3692, 0.1265, 0.3792], ["Si", 0.1229, 0.87, 0.3843], ["Si", 0.3812, 0.6189, 0.3817], ["Si", 0.6298, 0.3626, 0.3878], ["Si", 0.8839, 0.1224, 0.3867], ["Si", 0.6245, 0.8799, 0.3858], ["Si", 0.8688, 0.6163, 0.3817], ["Si", 0.998, 0.2482, 0.3404], ["Si", 0.245, 0.9969, 0.3393], ["Si", 0.9969, 0.7461, 0.3411], ["Si", 0.2473, 0.4982, 0.341], ["Si", 0.5021, 0.2511, 0.3407], ["Si", 0.7531, 0.0012, 0.3425], ["Si", 0.5031, 0.7527, 0.3405], ["Si", 0.7434, 0.4914, 0.3404], ["Si", 0.125, 0.125, 0.2979], ["Si", 0.375, 0.375, 0.2979], ["Si", 0.125, 0.625, 0.2979], ["Si", 0.375, 0.875, 0.2979], ["Si", 0.625, 0.125, 0.2979], ["Si", 0.875, 0.375, 0.2979], ["Si", 0.625, 0.625, 0.2979], ["Si", 0.875, 0.875, 0.2979], ["Si", 0.0, 0.0, 0.2553], ["Si", 0.25, 0.25, 0.2553], ["Si", 0.0, 0.5, 0.2553], ["Si", 0.25, 0.75, 0.2553], ["Si", 0.5, 0.0, 0.2553], ["Si", 0.75, 0.25, 0.2553], ["Si", 0.5, 0.5, 0.2553], ["Si", 0.75, 0.75, 0.2553], ["Si", 0.125, 0.375, 0.2128], ["Si", 0.375, 0.125, 0.2128], ["Si", 0.125, 0.875, 0.2128], ["Si", 0.375, 0.625, 0.2128], ["Si", 0.625, 0.375, 0.2128], ["Si", 0.875, 0.125, 0.2128], ["Si", 0.625, 0.875, 0.2128], ["Si", 0.875, 0.625, 0.2128], ["Si", 0.0, 0.25, 0.1702], ["Si", 0.25, 0.0, 0.1702], ["Si", 0.0, 0.75, 0.1702], ["Si", 0.25, 0.5, 0.1702], ["Si", 0.5, 0.25, 0.1702], ["Si", 0.75, 0.0, 0.1702], ["Si", 0.5, 0.75, 0.1702], ["Si", 0.75, 0.5, 0.1702], ["Si", 0.125, 0.125, 0.1277], ["Si", 0.375, 0.375, 0.1277], ["Si", 0.125, 0.625, 0.1277], ["Si", 0.375, 0.875, 0.1277], ["Si", 0.625, 0.125, 0.1277], ["Si", 0.875, 0.375, 0.1277], ["Si", 0.625, 0.625, 0.1277], ["Si", 0.875, 0.875, 0.1277], ["Si", 0.9993, 0.0011, 0.0827], ["Si", 0.2528, 0.2499, 0.0851], ["Si", 0.0009, 0.4976, 0.0881], ["Si", 0.2496, 0.7529, 0.0823], ["Si", 0.5, 0.0002, 0.0862], ["Si", 0.7533, 0.2533, 0.0835], ["Si", 0.497, 0.5005, 0.085], ["Si", 0.7518, 0.7485, 0.084], ["Si", 0.1233, 0.3768, 0.0463], ["Si", 0.3814, 0.1278, 0.0424], ["Si", 0.1208, 0.8782, 0.0364], ["Si", 0.3836, 0.6287, 0.04], ["Si", 0.6248, 0.3834, 0.042], ["Si", 0.8832, 0.134, 0.0394], ["Si", 0.6218, 0.8764, 0.0433], ["Si", 0.8787, 0.6124, 0.044], ["Si", 0.0123, 0.2648, 0.9964], ["Si", 0.2816, 0.9833, 0.9991], ["Si", 0.0194, 0.7115, 0.9999], ["Si", 0.2328, 0.5151, 0.0053], ["Si", 0.5364, 0.2272, 0.0005], ["Si", 0.7362, 0.0163, 0.0036], ["Si", 0.4904, 0.7734, 0.9948], ["Si", 0.7238, 0.5317, 0.9982], ["Y", 0.2723, 0.5774, 0.9088], ["Al", 0.462, 0.4768, 0.8402], ["O", 0.8481, 0.1031, 0.6355], ["O", 0.1219, 0.1722, 0.5284], ["O", 0.289, 0.3054, 0.4631], ["O", 0.0033, 0.972, 0.4764], ["Al", 0.8356, 0.9773, 0.6007], ["Y", 0.5003, 0.8738, 0.725], ["O", 0.2416, 0.9502, 0.6669], ["O", 0.5011, 0.7699, 0.9429], ["O", 0.9731, 0.0087, 0.7087], ["O", 0.7333, 0.519, 0.5464], ["O", 0.9655, 0.9661, 0.5662], ["O", 0.6306, 0.63, 0.4393], ["Y", 0.1717, 0.0189, 0.7253], ["O", 0.1333, 0.6184, 0.9834], ["Al", 0.0667, 0.0205, 0.5279], ["Y", 0.2872, 0.2451, 0.9443], ["O", 0.7285, 0.4668, 0.9525], ["O", 0.4936, 0.075, 0.8689], ["O", 0.9434, 0.3569, 0.9652], ["Al", 0.6918, 0.2107, 0.7672], ["Y", 0.3534, 0.8219, 0.5408], ["O", 0.7487, 0.183, 0.8628], ["O", 0.2952, 0.0343, 0.9511], ["O", 0.3502, 0.2726, 0.7213], ["O", 0.7353, 0.3805, 0.6291], ["O", 0.3668, 0.8608, 0.9978], ["O", 0.5946, 0.2115, 0.7222], ["O", 0.084, 0.2275, 0.668], ["O", 0.098, 0.8923, 0.773], ["O", 0.3392, 0.7534, 0.7536], ["O", 0.5561, 0.1684, 0.7972], ["O", 0.7299, 0.7495, 0.9016], ["Al", 0.7786, 0.7761, 0.9539], ["O", 0.1676, 0.6894, 0.8074], ["Al", 0.244, 0.3014, 0.7612], ["O", 0.7235, 0.1674, 0.4714], ["O", 0.392, 0.7219, 0.6648], ["O", 0.1786, 0.9969, 0.8569], ["Y", 0.7029, 0.732, 0.6615], ["O", 0.5078, 0.1531, 0.6265], ["Y", 0.3122, 0.1316, 0.5025], ["O", 0.0039, 0.5422, 0.4707], ["Y", 0.6581, 0.0093, 0.8312], ["O", 0.9261, 0.5487, 0.7772], ["O", 0.4728, 0.0489, 0.4668], ["Y", 0.3746, 0.7038, 0.8228], ["Al", 0.5504, 0.99, 0.6168], ["O", 0.8039, 0.768, 0.4674], ["O", 0.8533, 0.2489, 0.6999], ["O", 0.1256, 0.1892, 0.7626], ["O", 0.3381, 0.2341, 0.8], ["O", 0.8301, 0.7169, 0.7212], ["Y", 0.7036, 0.5761, 0.7694], ["O", 0.6469, 0.904, 0.7672], ["O", 0.288, 0.262, 0.5875], ["Al", 0.8297, 0.3037, 0.8374], ["Al", 0.9611, 0.6184, 0.7274], ["Al", 0.1428, 0.2994, 0.5609], ["O", 0.6017, 0.9171, 0.6638], ["O", 0.7804, 0.9317, 0.9645], ["Al", 0.6556, 0.4722, 0.593], ["O", 0.8653, 0.363, 0.4453], ["O", 0.4915, 0.2743, 0.9546], ["Y", 0.0819, 0.5149, 0.8268], ["Y", 0.3964, 0.5827, 0.7165], ["O", 0.5475, 0.8349, 0.5174], ["Y", 0.9643, 0.3441, 0.752], ["Al", 0.3149, 0.8412, 0.6374], ["Y", 0.2846, 0.512, 0.4914], ["O", 0.9892, 0.3076, 0.8252], ["O", 0.1616, 0.4333, 0.7658], ["Al", 0.4392, 0.2087, 0.8447], ["O", 0.7631, 0.3475, 0.7856], ["Y", 0.856, 0.916, 0.7578], ["O", 0.6856, 0.6769, 0.9863], ["Al", 0.1735, 0.7545, 0.7578], ["Y", 0.6851, 0.2123, 0.6612], ["Y", 0.276, 0.2754, 0.658], ["Y", 0.0749, 0.8322, 0.8443], ["Y", 0.9345, 0.394, 0.6425], ["O", 0.1689, 0.4425, 0.5373], ["O", 0.4779, 0.1504, 0.5402], ["O", 0.9531, 0.573, 0.6096], ["O", 0.481, 0.4954, 0.4722], ["Y", 0.0057, 0.7518, 0.4768], ["O", 0.6439, 0.1272, 0.9857], ["O", 0.4224, 0.9068, 0.5999], ["O", 0.2371, 0.7495, 0.5989], ["O", 0.4873, 0.5938, 0.8791], ["Y", 0.0232, 0.7556, 0.602], ["O", 0.4891, 0.5365, 0.789], ["Al", 0.5672, 0.7276, 0.8933], ["O", 0.8456, 0.8323, 0.6251], ["O", 0.3687, 0.8653, 0.4359], ["Y", 0.9501, 0.5044, 0.5446], ["O", 0.5039, 0.8343, 0.8572], ["O", 0.6004, 0.6124, 0.615], ["O", 0.217, 0.9559, 0.5217], ["O", 0.3327, 0.4639, 0.6609], ["O", 0.8076, 0.416, 0.8758], ["O", 0.5111, 0.3962, 0.5855], ["O", 0.6806, 0.0021, 0.5814], ["O", 0.9569, 0.6632, 0.8646], ["Y", 0.1496, 0.1771, 0.8352], ["O", 0.1514, 0.1233, 0.4394], ["Y", 0.9252, 0.5094, 0.9209], ["Al", 0.9497, 0.134, 0.6773], ["O", 0.6983, 0.6666, 0.8245], ["Y", 0.5954, 0.6393, 0.5131], ["O", 0.7967, 0.0969, 0.78], ["O", 0.5206, 0.3425, 0.8605], ["O", 0.2573, 0.7631, 0.8808], ["O", 0.2186, 0.6999, 0.4669], ["O", 0.8637, 0.8735, 0.8294], ["Y", 0.663, 0.3096, 0.9098], ["Al", 0.4544, 0.2459, 0.583], ["Al", 0.8154, 0.7314, 0.8524], ["O", 0.1008, 0.6885, 0.7167], ["O", 0.3016, 0.5104, 0.844], ["O", 0.119, 0.1876, 0.9736], ["O", 0.1062, 0.4825, 0.8951], ["O", 0.4008, 0.6228, 0.5388], ["O", 0.5821, 0.6559, 0.7161], ["O", 0.0006, 0.3353, 0.5817], ["O", 0.954, 0.4806, 0.7006], ["Al", 0.452, 0.1719, 0.7521], ["O", 0.0086, 0.7006, 0.5381], ["O", 0.9329, 0.7195, 0.9569], ["Y", 0.624, 0.0315, 0.5126], ["Y", 0.3524, 0.9477, 0.8923], ["Y", 0.3953, 0.5818, 0.6103], ["O", 0.3849, 0.029, 0.7419], ["O", 0.2898, 0.4477, 0.9638], ["O", 0.2964, 0.2221, 0.8785]]}, "definitions": "The barrier for holes is the channel's valence edge less the insulator's, and that for electrons is the insulator's conduction edge less the channel's. By our own rule, the glass's valence edge passes over one filled level for every 20 anions, which in oxides usually puts it 0.2 to 0.7 eV under the highest, and with nitrogen can put it further. Its conduction edge passes over up to as many empty levels that are spread over fewer than ten atoms.", "run_times": ["r²SCAN and HSE06 on the channel's crystal in our DFT code (8 atoms): 26 s on 16 vCPUs (Intel Xeon).", "melt, quench and vibrations of the glass with PET-MAD, 6 runs (105 atoms): 1,989 to 2,184 s each on 4 vCPUs (AMD EPYC).", "r²SCAN relaxation of the glass in our DFT code, 6 runs (105 atoms): 94 to 702 s each on 16 vCPUs (AMD EPYC, Intel Xeon).", "levels of the glass in our DFT code, once with HSE06 and twice with dielectric-dependent PBE0, 6 runs (105 atoms): 182 to 399 s each on 16 vCPUs (AMD EPYC, Intel Xeon).", "melt and quench of the insulator on the channel with PET-MAD, 10 runs (224 atoms): 549 to 5,176 s each on 16 vCPUs (AMD EPYC, Intel Xeon).", "r²SCAN relaxation of the stack in our DFT code, 10 runs (224 atoms): 84 to 418 s each on 16 vCPUs (AMD EPYC, Intel Xeon)."]}